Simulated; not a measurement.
{"formula": "MoAlB", "space_group": "Cmcm", "property": "optical response and colour of a metal", "method": {"name": "r²SCAN", "program": "dft", "known_error": "In our tests on 21 metals, its reflectance near 633 nm missed the measured one by 4 percentage points in the median, but by 19 to 28 in copper, TiN and AuAl₂, and in an earlier test by 38 in VN."}, "notes": ["The spectrum is that of independent particles, without local fields or spin–orbit coupling. The free electrons' damping isn't calculated, but taken as 0.1 eV. The transitions between bands are smeared by 0.1 eV, and their lifetimes, which would smooth peaks and dips, are left out.", "A reflectance is a flat surface's at normal incidence, and the colour is that of its mirror reflection in daylight. They and ε are means over polarisations. The film is free-standing and has that mean ε, and the sunlight is AM1.5G. The sphere is far smaller than the wavelength, and a value for a range is a mean over photon energy. The dip is the lowest clear local minimum from 390 to 750 nm, and its place is only rough.", "The lowest plasmon is taken as the first energy at which ε₁ rises through zero with an ε₂ under 2, or under 5 if that zero is sharp. The strongest peak of energy loss can lie far higher. Over 8 eV ε₁ often grazes zero, so the plasmon can be many eV wide, and another zero could have counted. Its energy hasn't been tested against measurement."], "values": {"unscreened_plasma_energy_of_free_electrons_eV": 3.13, "least_unscreened_plasma_energy_over_polarisations_eV": 1.78, "polarisation_of_plasmon_and_onset": "along a", "lowest_plasmon_eV": 23.04, "interband_onset_eV": null, "reflectance_percent": {"450 nm": 50, "550 nm": 45, "633 nm": 42, "650 nm": 42}, "permittivity_at_633_nm": {"ε1": 18, "ε2": 12}, "dip_in_reflectance": {"wavelength_nm": 740, "reflectance_percent": 40}, "interband_ε2": {"0.5 eV": 25, "0.75 eV": 23, "1 eV": 19, "1.25 eV": 13, "1.5 eV": 9.7, "2 eV": 12, "3 eV": 20, "5 eV": 18}, "colour_CIELAB": {"L*": 73, "a*": -1, "b*": -5, "C*": 5}, "sunlight_absorbed_by_an_opaque_piece_percent": 53, "daylight_through_a_10_nm_film_percent": 24, "width_of_hyperbolic_range_eV": 0.04, "absorption_of_a_small_sphere_in_water_um2_per_um3": {"400 to 700 nm": 6.8, "700 to 1350 nm": 5.1}, "mean_interband_ε2_from_800_to_2500_nm": 17}, "structure": {"cell": {"a": 3.204, "b": 13.965, "c": 3.098}, "sites": [["Mo", "4c", 0, 0.0893, 0.25], ["Al", "4c", 0, 0.3013, 0.25], ["B", "4c", 0, 0.4664, 0.25]], "relaxed_in": "r²SCAN", "starting_structure": "a measured one from the Crystallography Open Database"}, "ground_state": {"method": "r²SCAN", "program": "dft", "energy_above_hull_meV_per_atom": 0, "magnetic_order": "none"}, "notes_on_the_results": {"notes": ["The free electrons' plasma energy is 3.13 eV (4.2 along a, 1.8 along b and 3.0 along c). The plasmon is given for light polarised along a, where the crystal conducts best. That polarisation's ε₁ first rises through zero at 1.49 eV, but with an ε₂ of 11 that is too damped to count as a plasmon. The lowest zero that is sharp, or has little loss, is the plasmon at 23.04 eV.", "Up to 8 eV, the mean ε₂ of the transitions between bands has a local peak of 22 at 4.5 eV. For light polarised along a, the ε₂ of the transitions between bands is already over 1 at 0.3 eV, the lowest energy that is looked at, so no onset is given. A clear window, in which it stays under 1 just above the plasmon, is looked for only where the plasmon lies under 5 eV.", "At 633 nm, by axis, ε is 9.9 + 9.8i along a, 26 + 15i along b and 17 + 10i along c. Depending on the polarisation, it reflects 37% along a, 49% along b and 42% along c, a contrast of 12 points.", "Between 0.5 and 5 eV, a small sphere of it in water absorbs with its most prominent peak at 1.50 eV, where its cross-section for each volume is 6.4 μm² per μm³ and ε is 0.23 + 11i for the polarisation that absorbs most. By 5 eV that cross-section has risen further, to 29. The sphere's plasmon needs ε₁ near −3.5 and a small ε₂.", "From 0.31 eV to 1.49 eV, ε₁ is negative for one polarisation and positive for another, and that is the widest of several such stretches. But to count as hyperbolic it has to be larger in size than ε₂ in both, and no such range is 0.05 eV wide. Within that stretch it comes nearest at 0.60 eV, where ε is −33 + 29i along a, 18 + 16i along b and −11 + 28i along c."]}, "run_times": {"this_property": ["r²SCAN single point with independent-particle optics (6 atoms, 880 k-points, 34 empty bands): 8.4 min on 4 vCPUs (Intel Xeon)."]}}